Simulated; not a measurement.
{"formula": "CaFe3Si2O8(OH)", "space_group": "Pnma", "property": "band gap", "method": {"name": "HSE06, without phonons or spin–orbit coupling", "program": "dft", "known_error": "In our tests on 44 magnetic insulators of 3d metals, HSE06 missed the measured gap, mostly an edge of absorption, by 0.7 eV on average, and was usually too wide."}, "notes": ["Coordinates of k are in the reciprocal axes of the conventional cell.", "The remaining notes are on the crystal's structure and ground state.", "r²SCAN+U can choose the wrong magnetic order, or give one to a crystal that really has none."], "caution": "The crystal's structure or ground state is in some doubt; see the notes after the results.", "structure": {"cell": {"a": 13.127, "b": 5.816, "c": 8.805}, "sites": [["Ca", "4c", 0.1875, 0.25, 0.1305], ["Fe", "4c", 0.4433, 0.25, 0.2582], ["Fe", "8d", 0.1107, 0.5165, 0.4483], ["H", "4c", 0.2704, 0.25, 0.432], ["Si", "4c", 0.1772, 0.25, 0.7716], ["Si", "4c", 0.459, 0.25, 0.6294], ["O", "4c", 0.0835, 0.25, 0.8983], ["O", "4c", 0.2009, 0.25, 0.3908], ["O", "4c", 0.2742, 0.25, 0.8896], ["O", "4c", 0.3992, 0.25, 0.4713], ["O", "4c", 0.4923, 0.25, 0.0307], ["O", "8d", 0.0656, 0.5173, 0.2267], ["O", "8d", 0.1698, 0.0166, 0.6693]], "relaxed_in": "r²SCAN+U (U = 2.5 eV on Fe)", "starting_structure": "a calculated one from the Materials Project"}, "values": {"band_gap_eV": 1.6, "gap_type": "direct", "valence_top_at": "zone-boundary point k = (0, 0.5, 0)", "conduction_bottom_at": "zone-boundary point k = (0, 0.5, 0)", "least_direct_gap_eV": 1.6, "sizes_of_the_largest_moments_within_atomic_spheres_μB": {"Fe": 3.79, "O": 0.11}}, "ground_state": {"method": "r²SCAN+U", "program": "dft", "energy_above_hull_meV_per_atom": 0, "band_gap_eV": 0.93, "magnetic_order": "antiferromagnetic"}, "notes_on_the_results": {"notes": ["The valence bands are as high at the zone-boundary point k = (0, 0.5, 0.5), to within 0.01 eV.", "The remaining notes are on the crystal's structure and ground state.", "The lowest calculated mixture of competing phases rests on the fitted energy of Fe, with which that metal's compounds are usually off by 0.1 eV for each of its atoms, and seldom by over 0.3. Alloys and other metal-rich compounds of Fe are left out in r²SCAN+U, and one of them might lower the mixture."]}, "run_times": {"this_property": ["HSE06 single point with band energies (64 atoms, 8 k-points, bands at 4 k-points, spin-polarised): 2.6 min on 32 vCPUs (Intel Xeon)."]}}